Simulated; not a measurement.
{"formula": "Li2BaPH", "space_group": "Cmcm", "property": "Bader charges", "method": {"name": "r²SCAN, with Bader's analysis of the density", "program": "our DFT code", "known_error": "In our tests on over 100 crystals, our DFT code's and VASP's mean charges of an element differed by 0.01 e in the median, and by about 0.3 e at most, in perchlorates, where our DFT code's match a calculation with all the electrons."}, "notes": ["A Bader charge is not an oxidation state: in a salt it's usually smaller, and in an alloy it also counts how the atoms share the space.", "Our own script averages the atoms' charges, and gives any maximum of the density on a bond between two like atoms of a non-metal or metalloid to those atoms.", "The remaining notes are on the crystal's structure and ground state.", "The gap in r²SCAN is typically 20 to 30% too narrow, by our tests."], "structure": {"cell": {"a": 4.284, "b": 11.548, "c": 7.193}, "sites": [["Li", "8f", 0, 0.1716, 0.0644], ["Ba", "4c", 0, 0.4346, 0.25], ["P", "4c", 0, 0.7141, 0.25], ["H", "4a", 0, 0, 0]], "relaxed_in": "r²SCAN", "starting_structure": "a calculated one from the Alexandria database"}, "values": {"mean_charges_e": {"Li": 0.86, "Ba": 1.31, "P": -2.23, "H": -0.79}, "mean_basin_volumes_Å3": {"Li": 3.6, "Ba": 27.4, "P": 40.4, "H": 13.9}}, "ground_state": {"method": "r²SCAN", "program": "our DFT code", "energy_above_hull_meV_per_atom": 0, "magnetic_order": "none"}, "run_times": {"this_property": ["Our DFT code, r²SCAN single point with Bader charges (10 atoms, 240 k-points): 18 s on 4 vCPUs (Intel Xeon)."]}}